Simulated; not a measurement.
{"formula": "RbLiCuBr4", "space_group": "P-1", "property": "relaxed structure and formation energy", "method": {"name": "r²SCAN+U+rVV10 (U = 3 eV on Cu)", "program": "dft", "known_error": "On oxides, oxysalts and halides of mono- and divalent Cu in our tests, each left out of the fit of its elements' energies, it missed measured formation enthalpies by 0.02 eV per atom on average. Its competing phases and elements may have used any of our builds. Put on one zero, their energies agreed within 0.13 meV per atom in nine of ten, but about one magnetic run in fifty ended in another state."}, "notes": ["The hull is built from a list of measured and predicted phases of these elements, in the same method. Most of those were relaxed by a learned potential and then loosely by DFT, which in a few left the potential's cell as it was.", "The energies of the metals with a U, and of O₂, F₂ and Cl₂, each have a shift that is fitted to measured formation enthalpies.", "A label such as Br1 counts that element's sites, in the structure's order.", "The formation energy is relative to bcc Rb, bcc Li, Cu's fitted energy and solid Br₂.", "Our list of phases has no other structure of this formula, so none was compared.", "In our tests on five chlorides and bromides, the gap in r²SCAN with a U was up to 1.5 eV too narrow.", "r²SCAN+U+rVV10 can choose the wrong magnetic order, or give one to a crystal that really has none.", "With a U, an order of the d orbitals can distort a crystal far more than it really does."], "caution": "Some of these results are doubtful; see the notes after them.", "values": {"formation_energy_eV_per_atom": -1.223, "energy_above_hull_meV_per_atom": 41, "band_gap_eV": 0.96, "gap_is_direct": false, "least_direct_gap_eV": 0.99, "density_g_per_cm3": 3.9, "volume_Å3_per_atom": 28.96, "magnetic_order": "antiferromagnetic", "kind_of_order_is_decided_in_this_method": true, "net_moment_μB_per_formula_unit": 0.0, "dimensions_of_bonding": 3, "is_polar": false, "nearest_neighbours_Å": {"Cu–Br": 2.37, "Li–Br": 2.56, "Rb–Br": 3.49}, "neighbours": {"Rb": "9 Br at 3.49 to 4.05 Å and 2 Cu at 3.89 and 3.95 Å [2 more Br at 4.29 to 4.38 Å]", "Li": "5 Br (4 at 2.56 to 2.67 and 1 at 2.99 Å) [LiBr₅ square pyramid; 1 more Br at 3.41 Å]", "Cu": "4 Br (1 at 2.37, 2 at 2.38 and 1 at 2.39 Å) [CuBr₄, with angles of 97, 100 and 133°]", "Br1 and Br2": "1 Cu at 2.37 to 2.38 Å, 1 Li at 2.56 to 2.67 Å and 2 Rb at 3.49 to 3.54 Å", "Br3": "1 Cu at 2.39 Å, 1 Li at 2.62 Å and 3 Rb (1 at 3.52, 1 at 3.73 and 1 at 3.83 Å)", "Br4": "1 Cu at 2.38 Å, 2 Li at 2.59 and 2.99 Å and 2 Rb at 3.49 and 4.05 Å"}, "shortest_distances_of_other_pairs_Å": {"Li–Cu": 3.28}, "lowest_mixture_of_other_formulas": [{"formula": "RbCuBr3", "space_group": "C222_1", "share_of_atoms": 0.714, "formation_energy_eV_per_atom": -1.076, "structure_is_by_analogy": true}, {"formula": "LiBr", "space_group": "Fm-3m", "share_of_atoms": 0.286, "formation_energy_eV_per_atom": -1.736, "structure_is_from": "the Materials Project"}], "energy_above_that_mixture_meV_per_atom": 41}, "structure": {"cell": {"a": 6.555, "b": 7.674, "c": 8.776, "alpha": 105.96, "beta": 104.36, "gamma": 94.95}, "sites": [["Rb", "2i", 0.2004, 0.1834, 0.3599], ["Li", "2i", 0.206, 0.3592, 0.8655], ["Cu", "2i", 0.3401, 0.6922, 0.2205], ["Br", "2i", 0.0784, 0.779, 0.0277], ["Br", "2i", 0.1185, 0.6325, 0.3841], ["Br", "2i", 0.3646, 0.074, 0.7307], ["Br", "2i", 0.4843, 0.5687, 0.8014]], "relaxed_in": "r²SCAN+U+rVV10 (U = 3 eV on Cu)", "before_relaxation": {"source": "a calculated one from the Alexandria database", "space_group": "P2_1/m", "cell": {"a": 6.554, "b": 7.639, "c": 9.444, "beta": 105.58}, "sites": [["Rb", "2e", 0.2453, 0.25, 0.0898], ["Li", "2e", 0.3235, 0.25, 0.6767], ["Cu", "2e", 0.8241, 0.25, 0.6807], ["Br", "2e", 0.5184, 0.25, 0.4793], ["Br", "2e", 0.6586, 0.25, 0.8947], ["Br", "4f", 0.0749, 0.0139, 0.7304]]}}, "notes_on_the_results": {"notes": ["DFT reaches this structure both by itself and after a learned potential has taken the relaxation's first steps. No distortion of lower symmetry was looked for, except any that an order of spins or orbitals brings, so the crystal may be unstable against one.", "The crystal's relaxation began in space group P2_1/m with 14 atoms in the primitive cell, and didn't keep that symmetry.", "Through its 5 Br, Li shares edges with 1 Li and 2 Cu, and a corner with 1 Cu. Through its 4 Br, Cu shares edges with 2 Li, and a corner with 1 Li. That count leaves out Rb.", "The pattern of the opposed spins is in doubt, since the order that was lowest in rougher runs seems to lack a change of structure by which the ground state gained.", "Occupations of the d shells' natural orbitals, out of 1 for each spin, with U = 3 eV on Cu: Cu, majority 1.00 × 4, 0.99 and minority 1.00 × 4, 0.56.", "The electrons with a U may settle in several states, and this is the lowest that a search found in this cell. The orbitals with a U have less symmetry than the starting structure, and the atoms were free to follow.", "The band gap is indirect, from a point near k = (0.21, 0.21, −0.5) to a point near k = (−0.08, 0.31, 0.29). The least direct gap lies at a point near k = (−0.03, 0.16, 0.24). Here k is in the reciprocal axes of the conventional cell."]}, "run_times": {"relaxation_and_ground_state": ["The learned potential PET-MAD, first guess at the structure, which DFT may not use (14 atoms): 11 s on 4 vCPUs (AMD EPYC).", "r²SCAN+U+rVV10 single point, 5 runs (14 atoms): from 5 s (30 k-points, light settings) to 12 s (24 k-points, spin-polarised) on 4 vCPUs (AMD EPYC), summing to 47 s.", "r²SCAN+U+rVV10 single point, 75 runs: from 4 s (14 atoms, 36 k-points, light settings) to 76 s (28 atoms, 48 k-points, spin-polarised) on 16 vCPUs, summing to 22 min.", "r²SCAN+U+rVV10 search for the lowest filling of the orbitals, 3 runs (14 atoms, spin-polarised, light settings): from 18 s (6 k-points) to 21 s (8 k-points) on 4 vCPUs (AMD EPYC), summing to 60 s.", "r²SCAN+U+rVV10 search for the lowest filling of the orbitals (28 atoms, 4 k-points, spin-polarised, light settings): 20 s on 16 vCPUs (AMD EPYC).", "r²SCAN+U+rVV10 relaxation, 9 runs (spin-polarised): from 9 s (14 atoms, 24 k-points, 2 steps) to 3.2 min (28 atoms, 48 k-points, 20 steps) on 16 vCPUs, summing to 9.2 min.", "r²SCAN+U+rVV10 single point with band energies, 3 runs (14 atoms, 120 k-points, spin-polarised): from 31 s (bands at 30 k-points) to 67 s (bands at 215 k-points) on 16 vCPUs, summing to 2.2 min.", "Together these used 9.2 vCPU-hours."]}}